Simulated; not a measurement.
{"formula": "Sc3Au2Ga", "space_group": "P4/mmm", "property": "relaxed structure and formation energy", "method": {"name": "r²SCAN", "program": "our DFT code", "known_error": "On alloys and other crystals with few anions or none in our tests, it missed measured formation enthalpies by 0.05 eV per atom and volumes by 1.5% on average. Its competing phases and elements may have used any of our builds. Put on one zero, their energies agreed within 0.13 meV per atom in nine of ten, but about one magnetic run in fifty ended in another state."}, "notes": ["A learned potential took the relaxation's first steps, and DFT finished it. No distortion of lower symmetry was looked for, except any that an order of spins or orbitals brings, so the crystal may be unstable against one.", "The values with spin–orbit coupling rest on a further run, with no atom moved. All the others leave it out. In our tests on six compounds, our DFT code and VASP differed by 0.01 eV per atom on average in the coupling's effect on the formation energy.", "The hull is built from a list of measured and predicted phases of these elements, in the same method. Most of those were relaxed by a learned potential and then loosely by DFT, which in a few left the potential's cell as it was.", "In our tests the cohesive energies of 22 transition metals missed by 0.4 eV per atom on average, and a compound carries its elements' errors in proportion.", "The states at the Fermi level are averaged over about 0.1 eV.", "A label such as Sc1 counts that element's sites, in the structure's order.", "The formation energy is relative to hcp Sc (ferromagnetic in r²SCAN, unlike the real metal; the moments lower that metal by about 40 meV per Sc atom), fcc Au and α-Ga.", "Our list of phases has no other structure of this formula, so none was compared."], "values": {"formation_energy_eV_per_atom": -0.791, "energy_above_hull_meV_per_atom": 10, "cohesive_energy_eV_per_atom": 4.42, "band_gap_eV": 0.0, "states_at_fermi_level_per_eV_per_atom": 0.56, "unenhanced_sommerfeld_coefficient_mJ_per_K2_per_mol_of_atoms": 1.32, "density_g_per_cm3": 8.64, "volume_Å3_per_atom": 19.17, "magnetic_order": "none", "formation_energy_with_spin_orbit_eV_per_atom": -0.812, "band_gap_with_spin_orbit_eV": 0.0, "states_at_fermi_level_with_spin_orbit_per_eV_per_atom": 0.56, "dimensions_of_bonding": 3, "is_polar": false, "nearest_neighbours_Å": {"Sc–Au": 2.89, "Sc–Ga": 2.91}, "neighbours": {"Sc1": "8 Au at 2.97 Å and 6 Sc (4 at 3.37 and 2 at 3.40 Å)", "Sc2": "4 Au at 2.89 Å, 4 Ga at 2.91 Å and 6 Sc (1 at 3.34, 4 at 3.37 and 1 at 3.40 Å)", "Au": "8 Sc (4 at 2.89 and 4 at 2.97 Å), 1 Ga at 3.31 Å and 4 Au at 3.37 Å", "Ga": "8 Sc at 2.91 Å and 2 Au at 3.31 Å"}, "shortest_distances_of_other_pairs_Å": {"Ga–Ga": 3.37}, "lowest_mixture_of_other_formulas": [{"formula": "ScAu", "space_group": "Cmcm", "share_of_atoms": 0.667, "formation_energy_eV_per_atom": -0.86, "structure_is_by_analogy": true}, {"formula": "ScGa", "space_group": "Cmcm", "share_of_atoms": 0.333, "formation_energy_eV_per_atom": -0.683, "structure_is_from": "the Materials Project"}], "energy_above_that_mixture_meV_per_atom": 10}, "structure": {"cell": {"a": 3.367, "c": 10.145}, "sites": [["Sc", "1a", 0, 0, 0], ["Sc", "2g", 0, 0, 0.3355], ["Au", "2h", 0.5, 0.5, 0.1742], ["Ga", "1d", 0.5, 0.5, 0.5]], "relaxed_in": "r²SCAN", "before_relaxation": {"source": "a calculated one from the Open Quantum Materials Database", "space_group": "P4/mmm", "cell": {"a": 3.391, "c": 10.173}, "sites": [["Sc", "1a", 0, 0, 0], ["Sc", "2g", 0, 0, 0.3353], ["Au", "2h", 0.5, 0.5, 0.1725], ["Ga", "1d", 0.5, 0.5, 0.5]]}}, "notes_on_the_results": {"notes": ["The ScAu in the mixture lies 5 meV per atom below a measured form, which is in space group Pm-3m (COD 1510291).", "The relaxed crystal is itself among the listed phases, one from OQMD.", "No lower state came from starting with parallel or opposed spins."]}, "run_times": {"relaxation_and_ground_state": ["The learned potential PET-MAD, first guess at the structure, which DFT may not use (6 atoms): 11 s on 4 vCPUs (AMD EPYC).", "Our DFT code, r²SCAN single point, 12 runs: from 5 s (6 atoms, 288 k-points, light settings) to 25 s (12 atoms, 144 k-points, spin-polarised, light settings) on 4 vCPUs (AMD EPYC), summing to 2.6 min.", "Our DFT code, r²SCAN relaxation (6 atoms, 324 k-points, 4 steps): 15 s on 4 vCPUs (AMD EPYC).", "Our DFT code, r²SCAN single point with band energies (6 atoms, 384 k-points, bands at 196 k-points): 14 s on 4 vCPUs (AMD EPYC).", "Our DFT code, r²SCAN single point with density of states (6 atoms, 144 k-points, 1,152-point k-mesh for the density of states): 11 s on 4 vCPUs (AMD EPYC).", "Our DFT code, r²SCAN+SOC single point with density of states (6 atoms, 144 k-points, 1,152-point k-mesh for the density of states): 13 s on 16 vCPUs (AMD EPYC).", "Together these used 17 vCPU-minutes."]}}